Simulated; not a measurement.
{"formula": "MgZnSe2", "space_group": "R3m", "property": "lattice thermal conductivity", "of": {"temperature_K": 300}, "method": {"name": "the phonons' Boltzmann equation with three-phonon, four-phonon and isotope scattering, and wave-like tunnelling between branches, on forces from r²SCAN+rVV10", "program": "The DFT code, phono3py 4.13 and FourPhonon 1.3, with our own scripts for the force constants", "known_error": "In our test of r²SCAN near 300 K on 44 crystals that are bonded in three dimensions, it lay typically 13% above single crystals' measured values and 50% above polycrystals', and one in ten was off by a factor of 2."}, "notes": ["Mg and Zn are ordered here on sites with like surroundings, over which a real sample may mix them at random. The conductivity is the ordered model's. Scattering by disorder is left out, so the disordered alloy's may be several times lower, above all where it mixes unlike masses.", "The conductivity is a mean over directions, for the perfect lattice as it is at 0 K, whether or not that survives to this temperature.", "The force constants were fitted to the forces in 150 randomly displaced supercells, with Born charges found by perturbation theory with r²SCAN.", "The strongest bonds set the cubic forces' share, which says little of a loosely held atom.", "The carriers' medians are weighted by the heat that each mode carries, and that of the free path needn't be the product of the other two. These medians follow whichever modes still carry the heat, so more scattering can raise them.", "Branches are counted from the lowest at each wavevector.", "The phonons' mesh has 3,249 wavevectors, and a listed mode's share of the heat is that of all its equivalent wavevectors together. The modes nearest Γ also stand for the longer waves that the mesh misses, so their shares, and those of the lowest frequencies, depend on the mesh. The four-phonon rates are sampled at random, so the lifetime and share of a mode that is scattered mostly that way can be far off.", "Tunnelling between branches is in the conductivity, and is left out of the shares of the heat and of the medians.", "The grains' walls are taken to scatter every phonon. The values by axis within one grain have the bulk crystal's tunnelling.", "An element's sites are numbered in the order in which the structure lists them.", "Wavevectors q are in the reciprocal axes of the conventional cell.", "The remaining notes are on the crystal's structure and ground state.", "The gap in r²SCAN+rVV10 is typically 20 to 30% too narrow, by our tests."], "caution": "The crystal's structure or ground state is in some doubt; see the notes after the results.", "values": {"conductivity_W_per_m_K": 14, "conductivity_by_axis_W_per_m_K": {"a": 14, "b": 14, "c": 12}, "isotopically_pure_conductivity_W_per_m_K": 15, "conductivity_in_100_nm_grains_W_per_m_K": 7.5, "conductivity_by_axis_within_one_100_nm_grain_W_per_m_K": {"a": 8.2, "b": 8.2, "c": 6.0}, "frequency_below_which_heat_is_carried_in_100_nm_grains_cm-1": {"50%": 64, "90%": 116}, "percent_of_heat_by_the_lowest_three_branches_in_100_nm_grains": 64, "lattice_thermal_diffusivity_mm2_per_s": 8.7, "isochoric_heat_capacity_MJ_per_m3_K": 1.59, "heat_carriers": {"median_free_path_nm": 72, "median_speed_km_per_s": 2.2, "median_lifetime_ps": 35, "percent_of_heat_capacity_that_carries_half_the_heat": 3.0}, "frequency_below_which_heat_is_carried_cm-1": {"50%": 51, "90%": 95}, "percent_of_heat_by_frequency_cm-1": {"0 to 20": 9, "20 to 40": 26, "40 to 60": 27, "60 to 80": 19, "80 to 100": 11, "100 to 120": 3, "120 to 140": 1, "over 140": 4}, "percent_of_heat_by_branch": {"1": 27, "2": 29, "3": 20, "4": 11, "5": 11, "6": 2, "7 to 12": 1}, "modes_that_carry_the_most_heat": [{"branch": 2, "at": "q = (1/19, 0, 0)", "equivalent_wavevectors": 6, "frequency_cm-1": 12, "speed_km_per_s": 2.4, "lifetime_ps": 420, "percent_of_heat": 2.4}, {"branch": 3, "at": "q = (1/19, 0, 0)", "equivalent_wavevectors": 6, "frequency_cm-1": 24, "speed_km_per_s": 4.8, "lifetime_ps": 98, "percent_of_heat": 2.2}, {"branch": 3, "at": "q = (0, 0, 1/3)", "equivalent_wavevectors": 2, "frequency_cm-1": 28, "speed_km_per_s": 4.9, "lifetime_ps": 190, "percent_of_heat": 2.0}, {"branch": 1, "at": "q = (1/19, 0, 0)", "equivalent_wavevectors": 6, "frequency_cm-1": 10, "speed_km_per_s": 2.4, "lifetime_ps": 340, "percent_of_heat": 1.9}, {"branch": 3, "at": "q = (1/19, 0, 1/3)", "equivalent_wavevectors": 6, "frequency_cm-1": 32, "speed_km_per_s": 4.2, "lifetime_ps": 110, "percent_of_heat": 1.9}, {"branch": 3, "at": "q = (0, 1/19, 1/3)", "equivalent_wavevectors": 6, "frequency_cm-1": 34, "speed_km_per_s": 4.4, "lifetime_ps": 98, "percent_of_heat": 1.8}, {"branch": 3, "at": "q = (1/19, 1/19, 1/3)", "equivalent_wavevectors": 12, "frequency_cm-1": 45, "speed_km_per_s": 4.1, "lifetime_ps": 64, "percent_of_heat": 1.7}, {"branch": 2, "at": "q = (1/19, 0, 1/3)", "equivalent_wavevectors": 6, "frequency_cm-1": 18, "speed_km_per_s": 2.5, "lifetime_ps": 220, "percent_of_heat": 1.3}], "heat_capacity_weighted_anharmonic_linewidth_percent_of_frequency": 0.77, "cubic_forces_at_classical_thermal_displacements_percent_of_harmonic": 21, "four_phonon_percent_of_heat_carrying_phonons_scattering": 17, "tunnelling_percent_of_conductivity": 1}, "structure": {"cell": {"a": 4.084, "c": 20.106}, "sites": [["Mg", "3a", 0, 0, 0], ["Zn", "3a", 0, 0, 0.5001], ["Se", "3a", 0, 0, 0.1279], ["Se", "3a", 0, 0, 0.6216]], "relaxed_in": "r²SCAN+rVV10", "starting_structure": "a calculated one from the Alexandria database"}, "ground_state": {"method": "r²SCAN+rVV10", "program": "dft", "energy_above_hull_meV_per_atom": 32, "magnetic_order": "none"}, "notes_on_the_results": {"notes": ["The conductivity would be 23% higher without four-phonon scattering, and 3% lower in the relaxation-time approximation.", "Our own correction for the longest sound waves, which phono3py's mesh samples poorly, gives 8% of the conductivity.", "By the fitted force constants, the lowest optical mode at Γ is 54 cm⁻¹, moving the atoms mostly perpendicular to c, with 64% of its kinetic energy on Se (44% on Se2 and 20% on Se1), 22% on Zn and 14% on Mg; and the lowest mode of the waves that double the cell, at q = (0, 0, 3/2), is 36 cm⁻¹, moving the atoms mostly perpendicular to c, with 55% of its kinetic energy on Se (42% on Se1 and 13% on Se2) and 41% on Zn. Under 40 cm⁻¹ the fit can be off by tens of cm⁻¹, and can hide a weak instability.", "A separate calculation of its harmonic spectrum, by frozen waves, found no imaginary mode at its own wavevectors.", "The remaining notes are on the crystal's structure and ground state.", "Another structure of this formula, one from Alexandria in space group Pna2_1, lies 8 meV per atom below the crystal."]}, "run_times": {"this_property": ["Drawing of randomly displaced supercells: 1 s on 4 vCPUs (AMD EPYC).", "r²SCAN+rVV10 single point, 62 runs: from 6 s (32 atoms, 2×2×2 k-mesh) to 27 s (28 atoms, 18 k-points) on 16 vCPUs, summing to 13 min.", "r²SCAN+rVV10 single point, 92 runs: from 10 s (16 atoms, 2×2×2 k-mesh) to 25 s (20 atoms, 18 k-points) on 4 vCPUs (AMD EPYC), summing to 28 min.", "r²SCAN DFPT permittivity and Born charges with their ground state (4 atoms, 196 k-points, further k-points of its own for the field's response): 39 s on 4 vCPUs (AMD EPYC).", "phono3py and FourPhonon, phonon Boltzmann transport with three-phonon scattering and randomly sampled four-phonon processes, after a fit of force constants to given forces (4 atoms, 3,249 three-phonon q-points): 2.2 min on 16 vCPUs (Intel Xeon).", "Together these used 6.0 vCPU-hours."]}}